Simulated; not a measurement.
{"formula": "C2H4Ba2F2O6S2", "space_group": "P2_1/c", "property": "band gap under pressure", "method": {"name": "r²SCAN+rVV10, from cells of slightly less and more volume with the shape and atoms relaxed, at 0 K", "program": "dft", "known_error": "In our tests of r²SCAN on nine mostly stiff crystals without moments, the gap's dE/d ln V was on average 1.0 eV from the measured one and its dE/dP 7 meV per GPa, though a soft crystal's error per GPa can be many times that."}, "notes": ["The remaining notes are on the crystal's structure and ground state.", "The gap in r²SCAN+rVV10 is typically 20 to 30% too narrow, by our tests."], "values": {"gap_slope_with_pressure_meV_per_GPa": 105, "gap_slope_with_log_volume_eV": -4.51, "least_direct_gap_slope_with_log_volume_eV": -4.36, "hydrostatic_bulk_modulus_GPa": 43.0}, "structure": {"cell": {"a": 10.692, "b": 6.62, "c": 6.8, "beta": 106.33}, "sites": [["Ba", "4e", 0.1156, 0.0289, 0.2841], ["H", "4e", 0.4334, 0.5462, 0.6692], ["H", "4e", 0.4404, 0.196, 0.0586], ["C", "4e", 0.441, 0.0337, 0.0326], ["O", "4e", 0.1853, 0.0408, 0.9124], ["O", "4e", 0.2987, 0.7414, 0.3039], ["O", "4e", 0.2991, 0.0958, 0.6576], ["S", "4e", 0.2956, 0.524, 0.3375], ["F", "4e", 0.0176, 0.7264, 0.0052]], "relaxed_in": "r²SCAN+rVV10", "starting_structure": "a measured one from the Crystallography Open Database"}, "ground_state": {"method": "r²SCAN+rVV10", "program": "dft", "energy_above_hull_meV_per_atom": 105, "band_gap_eV": 6.56, "magnetic_order": "none"}, "notes_on_the_results": {"notes": ["With 2% less and more volume (steps of 0.02 in ln V), and the shape and atoms relaxed, the pressure changes by +0.91 and −0.82 GPa, which is a bulk modulus of 43.0 GPa. Each 1% of volume changes a by 0.29%, b by 0.46% and c by 0.28%, and the angles too.", "The r²SCAN+rVV10 gap changes by +90 meV when squeezed and by −90 meV when stretched, so dE/d ln V is −4.51 eV and dE/dP is 104.7 meV per GPa.", "The least direct gap changes by +87 meV when squeezed and by −88 meV when stretched, so its dE/d ln V is −4.36 eV and its dE/dP is 101.4 meV per GPa."]}, "run_times": {"this_property": ["r²SCAN+rVV10 relaxation in a fixed cell, 9 runs (36 atoms, 90 k-points): from 18 s (2 steps) to 50 s (7 steps) on 16 vCPUs (AMD EPYC), summing to 5.0 min.", "r²SCAN+rVV10 single point with band energies, 3 runs (36 atoms, 24 k-points, bands at 34 k-points): 12 to 15 s each on 16 vCPUs (AMD EPYC), summing to 41 s.", "Together these used 91 vCPU-minutes."]}}